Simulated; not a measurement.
{"formula": "Ca8P2N3", "space_group": "C2/m", "property": "Bader charges", "method": {"name": "r²SCAN, with Bader's analysis of the density", "program": "our DFT code", "known_error": "In our tests on over 100 crystals, our DFT code's and VASP's mean charges of an element differed by 0.01 e in the median, and by about 0.3 e at most, in perchlorates, where our DFT code's match a calculation with all the electrons."}, "notes": ["Sites are numbered by element in the order of the structure's list, and are given only where an element's atoms differ by 0.05 e or more.", "A Bader charge is not an oxidation state: in a salt it's usually smaller, and in an alloy it also counts how the atoms share the space.", "Our own script averages the atoms' charges, and gives any maximum of the density on a bond between two like atoms of a non-metal or metalloid to those atoms.", "Electrons between the atoms, as in an electride, count as an atom's unless the density has a maximum there."], "caution": "The crystal's structure or ground state is in some doubt; see the notes after the results.", "structure": {"cell": {"a": 14.022, "b": 7.299, "c": 6.265, "beta": 108.95}, "sites": [["Ca", "4i", 0.0934, 0, 0.4033], ["Ca", "4i", 0.3999, 0, 0.5698], ["Ca", "8j", 0.1046, 0.2292, 0.8964], ["P", "4i", 0.2613, 0, 0.8188], ["N", "2a", 0, 0, 0], ["N", "4h", 0, 0.2566, 0.5]], "relaxed_in": "r²SCAN", "starting_structure": "a calculated one from the Alexandria database"}, "values": {"mean_charges_e": {"Ca": 1.37, "P": -2.2, "N": -2.07}, "charges_of_unlike_sites_e": {"Ca1": 1.4, "Ca2": 1.35, "Ca3": 1.36}, "mean_basin_volumes_Å3": {"Ca": 15.8, "P": 51.1, "N": 22.8}, "electrons_outside_the_atoms_per_formula_unit": 0.35}, "ground_state": {"method": "r²SCAN", "program": "our DFT code", "energy_above_hull_meV_per_atom": 106, "magnetic_order": "ferromagnetic", "kind_of_order_is_decided_in_this_method": false}, "notes_on_the_results": {"notes": ["The density has maxima away from the nuclei, whose 0.35 electrons per formula unit belong to no atom.", "The basins leave out 2% of the cell, where the density is under 0.001 electrons per bohr³ or belongs to no atom.", "The remaining notes are on the crystal's structure and ground state.", "The magnetic order is undecided, since a rougher run with opposed spins, which are slight within the atomic spheres, ended near or below parallel spins and wasn't followed up. DFT often gives a metal weak moments that the real one lacks, so this one's may not be real.", "The ground state's bands, in r²SCAN, touch or overlap only slightly, and that functional can close a real gap."]}, "run_times": {"this_property": ["Our DFT code, r²SCAN single point with Bader charges (13 atoms, 336 k-points, spin-polarised): 36 s on 16 vCPUs (AMD EPYC)."]}}